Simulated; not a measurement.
{"formula": "V2O3", "space_group": "C2/c", "property": "an error bar on a formation energy", "method": {"name": "BEEF-vdW's ensemble, starting from the crystal as relaxed in r²SCAN+U (U = 1 eV on V)", "program": "VASP 6.6.1", "settings": {"compare": "elements"}, "run_in": "BEEF-vdW", "as_run": ["Energies in BEEF-vdW, by VASP. Each spread is one standard deviation over its ensemble of functionals, with the structures and densities held.", "The crystal was relaxed again in BEEF-vdW, from its ground state's magnetic order, and its volume fell by 0.3%."], "by_quantity": ["formation energy: BEEF-vdW, with its ensemble's spread"], "in_general": "The crystal, its elements and competing phases are relaxed in BEEF-vdW, which has an ensemble of variants (Wellendorff et al., 2012). All variants are GGAs with the same dispersion, so their spread misses shared errors. Of our 124 nonmagnetic compounds, 65% had a measured enthalpy within one spread. BEEF-vdW's formation enthalpies averaged 0.18 eV per atom too shallow for insulators, 0.12 for carbides, nitrides and borides, and about right for intermetallics. VASP gives the energies, their parts, forces and stresses, and ASE makes the ensemble's members from the parts. Our own scripts step the structures to their minima, take differences between phases, and work out the members' spread and shares."}, "notes": ["Energies in BEEF-vdW, by VASP. Each spread is one standard deviation over its ensemble of functionals, with the structures and densities held.", "It wasn't set against any competing phase.", "BEEF-vdW is run without the Hubbard U that the ground state had on V, so a partly filled shell's gap may shrink or close.", "All the ensemble's functionals are GGAs, so its spread leaves out what a U or exact exchange would do to d or f electrons with moments. Our 124 test compounds had no moments."], "values": {"formation_energy_in_BEEF-vdW_in_eV_per_atom": -2.283, "spread_of_the_formation_energy_over_BEEF-vdW's_ensemble_in_eV_per_atom": 0.3}, "structure": {"cell": {"a": 8.631, "b": 5.074, "c": 5.545, "beta": 123.34}, "sites": [["V", "8f", 0.0955, 0.2469, 0.0482], ["O", "4e", 0, 0.0696, 0.25], ["O", "8f", 0.1527, 0.4, 0.7579]], "relaxed_in": "r²SCAN+U (U = 1 eV on V)", "starting_structure": "a measured one from the Crystallography Open Database"}, "notes_on_the_results": {"notes": ["The crystal was relaxed again in BEEF-vdW, from its ground state's magnetic order, and its volume fell by 0.3%.", "Formation energy: −2.283 eV per atom, with a spread of 0.300, from bcc V (space group Im-3m) and O₂ molecules."], "on_the_method": {"uncertainty_of_the_calculation": {"formation energy": "0.3 eV per atom"}}}, "run_times": {"this_calculation": ["VASP, BEEF-vdW single point, 2 runs (20 atoms, spin-polarised): 1.7 min (24 k-points, light settings) and 8.7 min (224 k-points) on 32 vCPUs (AMD EPYC).", "The learned potential PET-OMat, finite-difference Hessian to precondition DFT's relaxation (20 atoms): 12 s on 4 vCPUs (AMD EPYC).", "VASP, BEEF-vdW relaxation (20 atoms, 96 k-points, spin-polarised, 6 steps): 23 min on 32 vCPUs (AMD EPYC).", "VASP, BEEF-vdW single point with its error ensemble (20 atoms, 224 k-points, spin-polarised): 9.2 min on 32 vCPUs (AMD EPYC).", "VASP, BEEF-vdW single point with its error ensemble, 2 runs: 22 s (1 atom, 20×20×20 k-mesh) and 4.4 min (2 atoms, 1 k-point, spin-polarised) on 16 vCPUs (AMD EPYC).", "Together these used 24 vCPU-hours."]}}